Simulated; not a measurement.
{"series": "Capture at the (-1/-2) level of O_i in 4H-SiC, alone and with a neighbouring defect", "what_changes": "the neighbour", "about": "These values are gathered from the members' own records, and the series may have further members that aren't given here. A pair of members is compared in the methods that have both. The methods disagree on it if two put it in opposite orders, each by more than any stated margin, and it's otherwise too close to tell if one is within that margin. Signs are counted likewise. A percentage is null where the mean size is within the margin. Agreement between methods doesn't show that they're right.", "quantities": [{"quantity": "the level above the valence band, in eV", "methods_and_checks": ["DFT, in supercells of 120 to 224 sites, with the screened hybrid HSE06, r²SCAN with 1/ε∞ of exact exchange (DD-r²SCAN), the middle-range hybrid HISS and plain r²SCAN. Each has its own band edges and its own curves, along the line between the two charges' minima. A small v is a vacancy. HSE06's levels passed their lab check, missing 55 measured ones, mostly in Si, Ge and GaN, by 0.13 eV on average (10% of the gap), while HISS's and r²SCAN's failed it. HSE06's differences within a host missed by 0.14 eV, nearly their own mean size, its only three in oxides were about 0.4 eV too shallow, and no gate oxide or silicon nitride was checked."], "members": [{"member": "v_Si–O_i", "note": "It lies on the quasi-cubic site of Si. Its own record has further notes. The search for starts, in HSE06 or r²SCAN, met a state well under its own lowest v_Si–O_i(-2), at this charge or another, in which the host had rearranged further or another defect had formed. That state wasn't taken as a start.", "HSE06": 2.59, "DD-r²SCAN": 2.79, "HISS": 3.0, "r²SCAN": 2.26}, {"member": "C_i–O_i", "HSE06": 2.93, "DD-r²SCAN": 3.15, "HISS": 3.38, "r²SCAN": 2.57}, {"member": "Si_C–O_i", "note": "It lies on the hexagonal site of C. -1 is never the stable charge.", "HSE06": 2.36, "DD-r²SCAN": 2.5, "HISS": 2.62, "r²SCAN": 2.0}], "agreement": {"margin": 0.03, "all methods": {"on_each_member's_sign": {"agree": 3, "disagree": 0}, "on_each_pair's_order": {"agree": 3, "disagree": 0}}, "DD-r²SCAN against HSE06": {"on_each_member's_sign": {"agree": 3, "disagree": 0}, "on_each_pair's_order": {"agree": 3, "disagree": 0}, "mean_difference": 0.187, "mean_absolute_difference_as_percent_of_the_mean_size": 7.1, "mean_absolute_difference_in_changes_between_members_as_percent_of_their_mean_size": 14.0}, "HISS against HSE06": {"on_each_member's_sign": {"agree": 3, "disagree": 0}, "on_each_pair's_order": {"agree": 3, "disagree": 0}, "mean_difference": 0.373, "mean_absolute_difference_as_percent_of_the_mean_size": 14.2, "mean_absolute_difference_in_changes_between_members_as_percent_of_their_mean_size": 33.3}, "r²SCAN against HSE06": {"on_each_member's_sign": {"agree": 3, "disagree": 0}, "on_each_pair's_order": {"agree": 3, "disagree": 0}, "mean_difference": -0.35, "mean_absolute_difference_as_percent_of_the_mean_size": 13.3, "mean_absolute_difference_in_changes_between_members_as_percent_of_their_mean_size": 5.3}}}, {"quantity": "the mean of the two charges' relaxation energies, in eV", "methods_and_checks": ["DFT, in supercells of 120 to 224 sites, with the screened hybrid HSE06, r²SCAN with 1/ε∞ of exact exchange (DD-r²SCAN), the middle-range hybrid HISS and plain r²SCAN. Each has its own band edges and its own curves, along the line between the two charges' minima. A small v is a vacancy. These missed their lab check: 20 in HSE06, mostly in GaN, were too large by 0.17 eV on average (53% of their mean), as an offset and not a factor, though changes within a host were good to 28%."], "members": [{"member": "v_Si–O_i", "note": "It lies on the quasi-cubic site of Si. Its own record has further notes.", "HSE06": 0.4, "DD-r²SCAN": 0.41, "HISS": 0.49, "r²SCAN": 0.33}, {"member": "C_i–O_i", "HSE06": 0.69, "DD-r²SCAN": 0.73, "HISS": 0.8, "r²SCAN": 0.64}, {"member": "Si_C–O_i", "note": "It lies on the hexagonal site of C. -1 is never the stable charge.", "HSE06": 0.74, "DD-r²SCAN": 0.77, "HISS": 0.88, "r²SCAN": 0.67}], "agreement": {"margin": 0.03, "all methods": {"on_each_member's_sign": {"agree": 3, "disagree": 0}, "on_each_pair's_order": {"agree": 2, "disagree": 0, "too_close_to_tell": 1}}, "DD-r²SCAN against HSE06": {"on_each_member's_sign": {"agree": 3, "disagree": 0}, "on_each_pair's_order": {"agree": 3, "disagree": 0}, "mean_difference": 0.0267, "mean_absolute_difference_as_percent_of_the_mean_size": 4.4, "mean_absolute_difference_in_changes_between_members_as_percent_of_their_mean_size": 8.8}, "HISS against HSE06": {"on_each_member's_sign": {"agree": 3, "disagree": 0}, "on_each_pair's_order": {"agree": 3, "disagree": 0}, "mean_difference": 0.113, "mean_absolute_difference_as_percent_of_the_mean_size": 18.6, "mean_absolute_difference_in_changes_between_members_as_percent_of_their_mean_size": 14.7}, "r²SCAN against HSE06": {"on_each_member's_sign": {"agree": 3, "disagree": 0}, "on_each_pair's_order": {"agree": 2, "disagree": 0, "too_close_to_tell": 1}, "mean_difference": -0.0633, "mean_absolute_difference_as_percent_of_the_mean_size": 10.4, "mean_absolute_difference_in_changes_between_members_as_percent_of_their_mean_size": 5.9}}}, {"quantity": "the classical barrier to capturing an electron, in eV, where the level is in the gap and the curves give one under 2.5", "methods_and_checks": ["DFT, in supercells of 120 to 224 sites, with the screened hybrid HSE06, r²SCAN with 1/ε∞ of exact exchange (DD-r²SCAN), the middle-range hybrid HISS and plain r²SCAN. Each has its own band edges and its own curves, along the line between the two charges' minima. A small v is a vacancy. These missed their lab check: half of 16 in HSE06 were 0.12 to 2.3 eV where the measured activation energy is under 0.09, so a high one doesn't show that the real capture is slow."], "members": [{"member": "v_Si–O_i", "note": "It lies on the quasi-cubic site of Si. Its own record has further notes.", "HSE06": 0.02, "DD-r²SCAN": 0.07, "HISS": 0.02, "r²SCAN": 0.0}, {"member": "C_i–O_i"}, {"member": "Si_C–O_i", "note": "It lies on the hexagonal site of C. -1 is never the stable charge.", "HSE06": 0.0, "DD-r²SCAN": 0.03, "HISS": 0.01, "r²SCAN": 0.0}]}]}